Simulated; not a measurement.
{"formula": "Pd2AgGa2", "space_group": "P4/mbm", "property": "relaxed structure and formation energy", "method": {"name": "r²SCAN", "program": "dft", "known_error": "On alloys and other crystals with few anions or none in our tests, it missed measured formation enthalpies by 0.05 eV per atom and volumes by 1.5% on average. Its competing phases and elements may have used any of our builds. Put on one zero, their energies agreed within 0.13 meV per atom in nine of ten, but about one magnetic run in fifty ended in another state."}, "notes": ["A learned potential took the relaxation's first steps, and DFT finished it. No distortion of lower symmetry was looked for, except any that an order of spins or orbitals brings, so the crystal may be unstable against one.", "The hull is built from a list of measured and predicted phases of these elements, in the same method. Most of those were relaxed by a learned potential and then loosely by DFT, which in a few left the potential's cell as it was.", "In our tests the cohesive energies of 22 transition metals missed by 0.4 eV per atom on average, and a compound carries its elements' errors in proportion.", "The states at the Fermi level are averaged over about 0.1 eV.", "The formation energy is relative to fcc Pd (ferromagnetic in r²SCAN, unlike the real metal; the moments lower that metal by about 10 meV per Pd atom), fcc Ag and α-Ga.", "Our list of phases has no other structure of this formula, so none was compared."], "structure": {"cell": {"a": 7.215, "c": 2.956}, "sites": [["Pd", "4g", 0.1521, 0.6521, 0], ["Ag", "2b", 0, 0, 0.5], ["Ga", "4h", 0.3563, 0.8563, 0.5]], "relaxed_in": "r²SCAN", "before_relaxation": {"source": "a calculated one from the Alexandria database", "space_group": "P4/mbm", "cell": {"a": 7.328, "c": 2.955}, "sites": [["Pd", "4g", 0.1497, 0.6497, 0], ["Ag", "2b", 0, 0, 0.5], ["Ga", "4h", 0.3532, 0.8532, 0.5]]}}, "values": {"formation_energy_eV_per_atom": -0.475, "energy_above_hull_meV_per_atom": 50, "cohesive_energy_eV_per_atom": 3.82, "band_gap_eV": 0.0, "states_at_fermi_level_per_eV_per_atom": 0.31, "unenhanced_sommerfeld_coefficient_mJ_per_K2_per_mol_of_atoms": 0.74, "density_g_per_cm3": 9.93, "volume_Å3_per_atom": 15.39, "magnetic_order": "none", "dimensions_of_bonding": 3, "is_polar": false, "nearest_neighbours_Å": {"Pd–Ga": 2.56, "Ag–Ga": 2.77}, "neighbours": {"Pd": "6 Ga (2 at 2.56 and 4 at 2.60 Å), 3 Pd (2 at 2.96 and 1 at 3.10 Å) and 4 Ag at 3.11 Å", "Ag": "4 Ga at 2.77 Å, 2 Ag at 2.96 Å and 8 Pd at 3.11 Å", "Ga": "6 Pd (2 at 2.56 and 4 at 2.60 Å), 2 Ag at 2.77 Å and 3 Ga (1 at 2.93 and 2 at 2.96 Å)"}, "lowest_mixture_of_other_formulas": [{"formula": "PdGa", "space_group": "P2_13", "share_of_atoms": 0.8, "formation_energy_eV_per_atom": -0.656, "structure_is_from": "the Materials Project"}, {"formula": "Ag", "share_of_atoms": 0.2}], "energy_above_that_mixture_meV_per_atom": 50}, "notes_on_the_results": {"notes": ["No lower state came from starting with parallel spins."]}, "run_times": {"relaxation_and_ground_state": ["The learned potential PET-MAD, first guess at the structure, which DFT may not use (10 atoms): 12 s on 4 vCPUs (AMD EPYC).", "r²SCAN single point, 5 runs (10 atoms): from 9 s (216 k-points, light settings) to 25 s (72 k-points, spin-polarised) on 4 vCPUs, summing to 83 s.", "r²SCAN relaxation (10 atoms, 252 k-points, 5 steps): 38 s on 4 vCPUs (Intel Xeon).", "r²SCAN single point with band energies (10 atoms, 288 k-points, bands at 168 k-points): 9 s on 16 vCPUs (AMD EPYC).", "Together these used 11 vCPU-minutes."]}}